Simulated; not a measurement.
{"formula": "CaMgZnAl", "space_group": "F-43m", "property": "plasma frequency and Fermi velocity", "method": {"name": "r²SCAN", "program": "The DFT code and BoltzTraP2 26.3.1", "known_error": "In our tests on 28 metals, its plasma frequencies missed the measured ones by 13% in the median and were mostly too high, most of all in the magnets Fe and FeSn, at 1.7 and 2.6 times the measured."}, "notes": ["BoltzTraP2 interpolated the bands from 220 irreducible k-points. The sums over the Fermi surface are at 300 K, without spin–orbit coupling. The plasma frequency is Drude's, unscreened. All electrons are taken to have one mean free path λ, which isn't calculated. Correlations that make electrons heavier are left out."], "values": {"plasma_frequency_eV": 6.04, "rms_fermi_velocity_1e5_m_per_s": 10.6, "resistivity_times_mean_free_path_1e-16_ohm_m2": 14.3}, "structure": {"cell": {"a": 6.963}, "sites": [["Ca", "4a", 0, 0, 0], ["Mg", "4b", 0.5, 0.5, 0.5], ["Zn", "4c", 0.25, 0.25, 0.25], ["Al", "4d", 0.75, 0.75, 0.75]], "relaxed_in": "r²SCAN", "starting_structure": "a calculated one from the Alexandria database"}, "ground_state": {"method": "r²SCAN", "program": "dft", "energy_above_hull_meV_per_atom": 112, "magnetic_order": "none"}, "notes_on_the_results": {"notes": ["On their own k-mesh, these sums have 0.26 states per eV and atom at the Fermi level."]}, "run_times": {"this_property": ["r²SCAN single point with band energies, 5 runs (4 atoms, 8×8×8 k-mesh): from 9 s (bands at 45 k-points) to 18 s (bands at 320 k-points) on 4 vCPUs (Intel Xeon), summing to 62 s.", "BoltzTraP2, band interpolation and Boltzmann transport, 3 runs (4 atoms, 2 bands): from 8 s (45 irreducible k-points) to 8 s (220 irreducible k-points) on 4 vCPUs (AMD EPYC), summing to 24 s.", "Together these used 5.7 vCPU-minutes."]}}